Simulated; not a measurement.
{"defect": "a dangling bond on As, backed by one As, one Ga and one In", "passivant": "O", "place": "0.9 Å into the In₀.₅Ga₀.₅As from interface 1, the upper As-terminated (001) face of In₀.₅Ga₀.₅As under Al₂O₃", "stack": "Al₂O₃ on As-terminated In₀.₅Ga₀.₅As(001)", "series": ["one dangling bond's passivants (at H105, a dangling bond on As, backed by one As, one Ga and one In) in a stack of Al₂O₃ on As-terminated In₀.₅Ga₀.₅As(001), by the passivant", "O on the dangling bonds in a stack of Al₂O₃ on As-terminated In₀.₅Ga₀.₅As(001)"], "model": "The clean cell has 247 atoms and is 11.8 × 11.7 Å in the plane. It repeats 20 Å of In₀.₅Ga₀.₅As and 12 Å of amorphous Al₂O₃, with no vacuum. The cell is a periodic stack of 20 Å of In₀.₅Ga₀.₅As(001), at its own r²SCAN lattice in the plane, and 12 Å of amorphous Al₂O₃, of about 3.2 g/cm³. The alloy is ordered, with In and Ga in alternate planes that are normal to the interface. The channel's two faces have 13 As–Al and 4 As–H bonds, and 4 As–As between their own atoms. The film has just enough oxygen to close every shell. The learned potentials NEP89 and PET-MAD melted the film and cooled it over about 110 ps, with restraints that kept the faces' chosen bonds, the layers and a small dipole, and kept it from crystallising. It was chosen from several such quenches for a clean gap and a weak field in the channel, in r²SCAN. r²SCAN made and undid 12 defects in it, to let it settle, and relaxed its atoms and its period. A real interface has many local structures, and this is only one model. Its faces' As was allowed to bond to the film's metal but not to O, which sets a large dipole. Seven As atoms there are threefold. In HSE06 the film's bands, and probably its defects' levels with them, lie 1.7 eV lower against the channel than on a cation-terminated (001) face, and the barrier for electrons is 1.1 eV in place of 2.8. Measured barriers are nearer the latter.", "method": "Plane-wave PAW DFT in our DFT code, with waves that fade out about a cutoff of 510 eV and end at 561, the one k-point (¼, ¼, ¼) and 0.01 eV of Gaussian smearing. The meta-GGA r²SCAN and the screened hybrid HSE06 each relaxed all the atoms, at a fixed lattice. The learned potential PET-MAD, which knows no charge, relaxed 8 starts of the bare defect and 42 with the passivant, and proposed their forms. Rough neutral single points, and then the relaxed states' orbitals, suggested which charges could be stable with the Fermi level between about -1.6 and 1.4 eV on HSE06's scale below. No charge past ±4 was tried, nor past ±2 in a cell that differs from the clean one only by an O atom or an added H. r²SCAN relaxed the likeliest forms, and any that were built by rule, with the charge +1, 0 or −1 when bare and +1, 0, −1, −2 or −3 with the passivant. In each charge that the passivated one held, it also relaxed any new form among the lowest two that another learned potential found from those forms and 32 or more distortions. For the passivated defect that search had two rounds, whose starts and forms are counted together, repeats included. The second had more and other distortions, and handed up to twice as many forms to r²SCAN. In the end each charge's Gaussian was moved across the layers from the defect's centre, by its fitted dipole over that charge and by 4 Å at most. The dipole was fitted again there, and that correction is the one used unless it gave a lower energy. The forms were then ranked again. HSE06 relaxed the lowest of them, and further starts. Each charge's lowest state was then solved again with a free spin and a search for lower electronic states. A charge counts only if it stays at the defect, and its periodic images are removed by this study's own solution of Komsa and Pasquarello's model for layered dielectrics. The single points are only of the charges that HSE06 holds. So small a cell can't show a shallow level. A layer's band edges are calculated apart, in the same functional on a k-mesh, and lined up by the potential at its inner atoms. They are the bulk material's, and lack a thin layer's confinement, though a monolayer's are those of the lone sheet. A crystal's have r²SCAN's shift from spin–orbit coupling, which nothing else has, and a glass's lie in the tails of its bands. No energy has vibrations or temperature.", "known_errors": "Against 10 measured activation energies of H₂'s reaction with dangling bonds and of the H's loss, with zero-point terms, HSE06 was 0.35 eV off on average (16% of their size). That missed our marks, but beat predicting no change between like cases. The others' mean misses were: HISS 0.36 eV (17%), r²SCAN 0.39 eV (18%). At the Si and Ge of a channel, its barriers counted from H₂ in the gas were on average 0.33 eV too low (21%), and its energies to free an H atom 0.48 eV too high (18%). Some of the measured barriers count from H₂ dissolved in the oxide, which could move that first error by 0.1 eV (6%) either way. Those are all in Si, SiGe, SiC or SiO₂, and no other material's, passivant's or step's energy was checked. r²SCAN's anharmonic X–H stretches were on average 2.6% from 12 measured ones, some of them on free surfaces. That failed our check, as it did no better between like cases than predicting no change. Against 10 measured levels of dangling bonds at Si and SiC under SiO₂, HSE06 was 0.58 eV off on average (28% of the gap). That failed our check, as it did no better between like cases than predicting no change. On Si its +1/0 levels were on average 0.31 eV too low (28%), and its 0/−1 levels 0.13 eV too high (12%). On SiC those of a C adatom over a second-layer C, which may not be the measured centre, were 2.01 eV too high (62%). Against 46 measured levels of main-group defects in bulk crystals, placed in the middle of such stacks' channels, HSE06 gave a value for 43, and was 0.13 eV off on average (7% of the gap). That missed our marks, but beat predicting no change between like cases. Against 24 measured levels of transition metals placed likewise, HSE06 was 0.18 eV off on average (13% of the gap). That passed our check. Against 9 measured levels in insulators, which are less surely assigned, HSE06 gave a value for 7, and was 0.54 eV off on average (8% of the insulator's calculated gap), mostly too low. That missed our marks, but beat predicting no change between like cases. Against 36 measured valence offsets at insulators, HSE06 was 0.73 eV off on average (36% of their size), mostly too low. That missed our marks, but beat predicting no change between like cases. HSE06's isotropic hyperfine couplings were a median of 22% from 9 measured ones. That missed our marks, but beat predicting no change between like cases. This stack's HSE06 barrier for holes from In₀.₅Ga₀.₅As into amorphous Al₂O₃, as a mean over its interfaces, is 1.17 eV (44%) over one laboratory's measurement. This stack's HSE06 barrier for electrons from the valence edge of In₀.₅Ga₀.₅As into amorphous Al₂O₃, as a mean over its interfaces, is 1.76 eV (52%) under the median of 2 laboratories' measurements. A 4×4 k-mesh moved r²SCAN's formation energies of seven defects by up to 0.03 eV (about 1%) in a stack on Si that is 12 Å wide, and a Si vacancy's by 0.18 eV (about 5%) in one of 11 Å. The search for forms had one round unless the method says two, and it can miss a lower one, above all in a glass. After one round, a harder search put some charge over 0.1 eV lower in r²SCAN in 18 of 70 random defects, by 0.55 eV on average (19% of those formation energies) and up to 1.3. After two, a third round did so in 8 of 50 others, by 0.47 eV on average (23% of those formation energies) and up to 1.0. A state with fewer than two unpaired electrons had our DFT code's light search for lower electronic states, and its standard one lowered none of 180 such states. In 139 defects, VASP's r²SCAN levels on the same structures differed by 0.02 eV on average (0.8% of the first layer's HSE06 gap). In 73 cases drawn at random, a wider search from another seed found a passivated form over 0.1 eV lower in r²SCAN for 21, by up to 3.44 eV (74% of its binding energy). In 69 cases, VASP's r²SCAN binding energy on the same structures differed by 0.03 eV on average (0.5%).", "notes": ["The stack was built round an H atom at this site, so a larger passivant may have less room than one that was there as the insulator grew.", "In each charge the search preferred forms in which the passivant stays as a cap on that atom. One with other bonds can be lower.", "In HSE06 the passivant isn't only a cap, as it also bonds to other atoms: in charge +1 and 0, Ga92; in charge −1, Al135 and Al200. Such a charge's energies aren't those of one bond.", "In HSE06's charge −2 the passivant has left the defect's own atoms, and bonds to Al135, Al180 and Al200.", "In HSE06's charge −3 the passivant has left the defect's own atoms, and bonds to Al135, Al180 and Al200.", "Where a charge has rebonded, that goes into its binding and reaction energies too.", "At a level outside the gap of In₀.₅Ga₀.₅As, one of the two charges would in time give its carrier to those bands. It stays at the defect here, since this thin cell's gap is wider or its own atoms hold it.", "Bare: In r²SCAN the search found a lower electronic state for charge +1, whose energy is given without a relaxation of its own.", "With the passivant: In HSE06's charge −2 and −3 every held start rebonded, so that the defect left the site at which it was made, or spread into the glass. A level to a charge that stayed includes that rearrangement, which needn't be undone when the carrier returns.", "With the passivant: In charge +1 the atoms ended in different forms in HSE06 and r²SCAN, so part of their difference is one of structure."], "conventions": "Edges, levels and orbitals count from each functional's own valence edge of In₀.₅Ga₀.₅As, where that layer comes nearest to the bare defect. A built-in field makes that edge vary with depth, which moves any energy that changes the charge. A binding energy is what it takes to remove the passivant, and a reaction energy is negative where passivation gives energy off. An energy at an edge or at mid-gap has the Fermi level there in In₀.₅Ga₀.₅As, and each defect in its lowest held charge. Atoms keep their numbers in the clean stack, added ones follow those, and z runs across the layers. Each near atom is at its periodic image nearest the defect, so a bond may cross the cell's edge. An IAO charge is an atom's charge in our DFT code's intrinsic atomic orbitals.", "band_edges_eV": {"HSE06": {"In₀.₅Ga₀.₅As": {"valence": 0.0, "conduction": 0.52}, "amorphous Al₂O₃": {"valence": -4.07, "conduction": 1.37}}, "HISS": {"In₀.₅Ga₀.₅As": {"valence": 0.0, "conduction": 0.84}, "amorphous Al₂O₃": {"valence": -4.67, "conduction": 1.84}}, "TASK": {"In₀.₅Ga₀.₅As": {"valence": 0.0, "conduction": 0.83}, "amorphous Al₂O₃": {"valence": -3.77, "conduction": 2.35}}, "r²SCAN": {"In₀.₅Ga₀.₅As": {"valence": 0.0, "conduction": 0.19}, "amorphous Al₂O₃": {"valence": -3.41, "conduction": 0.96}}, "G₀W₀ from HSE06, in the bulk crystal, on HSE06's scale, with no like correction to the defect's levels": {"known_error": "G₀W₀'s edges aren't shown to be better than the hybrids'. It has no vertex terms or vibrations, its gap of Si is 1.41 eV, or 26% over the 1.12 measured at room temperature, and a start from r²SCAN made seven crystals' gaps 6 to 15% narrower.", "In₀.₅Ga₀.₅As": {"valence": -0.53, "conduction": 0.14}}}, "binding_energy_eV": {"against a free O atom": {"with both in charge +1": {"HSE06": 4.56, "HISS": 4.55, "r²SCAN": 4.77}, "with both in charge −1": {"HSE06": 5.34, "HISS": 5.31, "r²SCAN": 5.63}, "at the valence edge": {"HISS": 4.98, "r²SCAN": 5.63}, "at mid-gap": {"HSE06": 5.34, "HISS": 5.31, "r²SCAN": 5.63}, "at the conduction edge": {"HSE06": 5.48, "HISS": 5.84, "r²SCAN": 5.63}}}, "reaction_energy_at_mid-gap_eV": {"exchanging atoms with O₂ molecules": {"HSE06": -2.62, "HISS": -2.78, "r²SCAN": -2.8}, "from H₂O, giving off H₂": {"HSE06": -0.01, "HISS": -0.02, "r²SCAN": -0.32}}, "effect on the gap of In₀.₅Ga₀.₅As": {"bare, it has a deep level in the gap; with the passivant, it has a deep level in the gap, with a charge that has rebonded": ["HSE06", "HISS", "TASK"], "bare, it has the charge −1 across the gap, as a fixed charge or an ionised acceptor; with the passivant, it has the charge −1 across the gap, as a fixed charge or an ionised acceptor": ["r²SCAN"]}, "lowest_held_charges_as_the_Fermi_level_rises_through_that_gap": {"bare": {"HSE06": ["0", "−1"], "HISS": ["0", "−1"], "TASK": ["0", "−1"], "r²SCAN": ["−1"]}, "passivated": {"HSE06": ["−1", "−3"], "HISS": ["−1", "−3"], "TASK": ["−1", "−3"], "r²SCAN": ["−1"]}}, "charge_transition_levels_eV": {"passivated": {"+1/0, which are never the lowest together in HSE06": {"HSE06": -0.14, "HISS": -0.08, "TASK": -0.34, "r²SCAN": -0.32}, "+1/−1": {"HSE06": -0.48, "HISS": -0.35, "TASK": -0.73, "r²SCAN": -0.68}, "0/−1, which are never the lowest together in HSE06": {"HSE06": -0.82, "HISS": -0.62, "TASK": -1.13, "r²SCAN": -1.04}, "−1/−2, which are never the lowest together in HSE06": {"HSE06": 0.56, "HISS": 0.59, "TASK": 0.57, "r²SCAN": 0.32}, "−1/−3": {"HSE06": 0.45, "HISS": 0.57, "TASK": 0.34, "r²SCAN": 0.22}, "−2/−3, which are never the lowest together in HSE06": {"HSE06": 0.33, "HISS": 0.56, "TASK": 0.11, "r²SCAN": 0.12}}}, "agreement_of_the_functionals": {"spread_of_the_binding_energy_at_mid-gap": "0.32 eV, or 6% of HSE06's binding energy", "all_give_the_reaction_with_the_elements_one_sign": true}, "bare_at_mid-gap_in_HSE06": [{"charge": "−1", "net_spin_moment_mu_B": 0, "atoms": [{"atom": "As99", "bonds_angstrom": {"Ga92": 2.514, "As104": 2.521, "In91": 2.601}, "bond_angles_degrees": [96.7, 101.8, 112.6], "iao_charge": -0.21, "iao_charge_in_the_clean_stack": 0.06}], "largest_move_of_a_host_atom_angstrom": {"within 5 Å": 0.51, "beyond": 0.11}, "included_correction_for_periodic_images_eV": 0.05}], "passivated_in_HSE06": [{"charge": "+1", "net_spin_moment_mu_B": 0, "atoms": [{"atom": "O248", "bonds_angstrom": {"As99": 1.704, "Ga92": 1.913}, "bond_angles_degrees": [129.6], "iao_charge": -0.76}, {"atom": "As99", "bonds_angstrom": {"O248": 1.704, "As104": 2.267, "In91": 2.749}, "bond_angles_degrees": [115.7, 116.6, 123.5], "iao_charge": 0.68, "iao_charge_in_the_clean_stack": 0.06}, {"atom": "Ga92", "bonds_angstrom": {"O248": 1.913, "As83": 2.481, "As100": 2.485, "As84": 2.499}, "bond_angles_degrees": [97.2, 100.8, 104.1, 105.9, 117.7, 132.0], "iao_charge": 0.36, "iao_charge_in_the_clean_stack": 0.08}], "new_bonds_angstrom": {"Ga92–O248": 1.91, "As99–O248": 1.7}, "broken_bonds_angstrom": {"Ga92–As99": 3.27}, "largest_move_of_a_host_atom_angstrom": {"within 5 Å": 0.69, "beyond": 0.12}, "localised_orbitals": [{"eV": 0.38, "spin": "both", "filling": 0.0, "share_on_the_near_atoms": 0.82, "largest_shares": {"As99": 0.33, "As104": 0.19, "O248": 0.06, "In91": 0.05}}], "included_correction_for_periodic_images_eV": 0.04}, {"charge": "0", "net_spin_moment_mu_B": 1, "atoms": [{"atom": "O248", "bonds_angstrom": {"As99": 1.748, "Ga92": 1.85}, "bond_angles_degrees": [140.2], "iao_charge": -0.79}, {"atom": "As99", "bonds_angstrom": {"O248": 1.748, "As104": 2.427, "In91": 2.677}, "bond_angles_degrees": [98.9, 107.7, 108.3], "iao_charge": 0.43, "iao_charge_in_the_clean_stack": 0.06}, {"atom": "As104", "bonds_angstrom": {"As99": 2.427, "Ga96": 2.511, "In89": 2.668}, "bond_angles_degrees": [109.9, 116.5, 117.5], "iao_charge": -0.04, "iao_charge_in_the_clean_stack": -0.13}, {"atom": "Ga92", "bonds_angstrom": {"O248": 1.85, "As83": 2.496, "As100": 2.516, "As84": 2.518}, "bond_angles_degrees": [93.2, 103.0, 103.8, 107.6, 120.9, 130.1], "iao_charge": 0.39, "iao_charge_in_the_clean_stack": 0.08}], "new_bonds_angstrom": {"Ga92–O248": 1.85, "As99–O248": 1.75}, "broken_bonds_angstrom": {"Ga92–As99": 3.38}, "largest_move_of_a_host_atom_angstrom": {"within 5 Å": 0.92, "beyond": 0.13}, "hirshfeld_spins": {"As104": 0.53}, "hyperfine_couplings_MHz": [{"atom": "In91", "isotope": "In-115", "isotropic": 518.9, "principal_values": [487.8, 489.0, 580.0]}, {"atom": "As104", "isotope": "As-75", "isotropic": 193.1, "principal_values": [1.4, 7.0, 570.8]}, {"atom": "As99", "isotope": "As-75", "isotropic": 220.5, "principal_values": [190.2, 203.7, 267.7]}, {"atom": "As83", "isotope": "As-75", "isotropic": 45.2, "principal_values": [32.4, 33.3, 69.8]}], "localised_orbitals": [{"eV": 0.75, "spin": "down", "filling": 0.0, "share_on_the_near_atoms": 0.73, "largest_shares": {"As104": 0.42, "As99": 0.07, "In91": 0.07}}], "included_correction_for_periodic_images_eV": 0.0}, {"charge": "−1", "net_spin_moment_mu_B": 0, "atoms": [{"atom": "O248", "bonds_angstrom": {"Al135": 1.827, "As99": 1.854, "Al200": 2.145}, "bond_angles_degrees": [74.6, 126.7, 144.1], "iao_charge": -0.81}, {"atom": "As99", "bonds_angstrom": {"O248": 1.854, "Ga92": 2.558, "As104": 2.627, "In91": 2.644}, "bond_angles_degrees": [96.4, 100.7, 104.1, 114.9, 120.8, 120.9], "iao_charge": 0.46, "iao_charge_in_the_clean_stack": 0.06}, {"atom": "Al135", "bonds_angstrom": {"O153": 1.788, "O248": 1.827, "O128": 1.846, "As98": 2.364}, "bond_angles_degrees": [86.7, 89.7, 93.7, 99.4, 123.8, 147.0], "iao_charge": 1.03, "iao_charge_in_the_clean_stack": 0.97}, {"atom": "O214", "bonds_angstrom": {"Al184": 1.808, "Al113": 1.824, "Al179": 1.836}, "bond_angles_degrees": [113.9, 116.9, 126.4], "iao_charge": -0.89, "iao_charge_in_the_clean_stack": -0.86}, {"atom": "O172", "bonds_angstrom": {"Al184": 1.747, "Al213": 1.76, "Al109": 1.884}, "bond_angles_degrees": [99.8, 112.0, 145.7], "iao_charge": -0.91, "iao_charge_in_the_clean_stack": -0.88}, {"atom": "Al179", "bonds_angstrom": {"O201": 1.708, "O148": 1.829, "O214": 1.836, "As98": 2.61}, "bond_angles_degrees": [96.4, 103.0, 105.1, 107.9, 123.0, 123.1], "iao_charge": 1.16, "iao_charge_in_the_clean_stack": 1.3}, {"atom": "Al184", "bonds_angstrom": {"O172": 1.747, "O215": 1.76, "O187": 1.795, "O214": 1.808}, "bond_angles_degrees": [91.1, 94.3, 110.1, 117.8, 120.1, 125.8], "iao_charge": 1.37, "iao_charge_in_the_clean_stack": 1.35}, {"atom": "O221", "bonds_angstrom": {"Al129": 1.742, "Al194": 1.843, "Al109": 1.901}, "bond_angles_degrees": [110.4, 117.0, 117.6], "iao_charge": -0.9, "iao_charge_in_the_clean_stack": -0.86}], "new_bonds_angstrom": {"As98–Al179": 2.61, "As99–O248": 1.85, "Al135–O248": 1.83, "Al200–O248": 2.14, "O206–Al234": 2.15, "O219–Al236": 2.05}, "broken_bonds_angstrom": {"Al135–O214": 3.42, "O172–Al179": 2.87, "Al184–O221": 2.61}, "largest_move_of_a_host_atom_angstrom": {"within 5 Å": 1.28, "beyond": 0.86}, "included_correction_for_periodic_images_eV": 0.09, "near_atoms_angstrom": {"As99": [0.09, -0.58, -0.56], "O248": [1.07, -1.41, 0.78], "As104": [-1.94, 0.98, 0.03], "Ga92": [1.96, 0.54, -1.89], "In91": [-1.34, -2.53, -1.62], "In89": [-1.02, 3.1, -1.37], "Al135": [1.78, -3.09, 0.73], "Al200": [1.0, -2.12, 2.8], "As83": [0.44, 1.92, -3.25], "O170": [1.54, -0.52, 3.45], "As100": [3.67, 1.36, -0.3], "O229": [-0.71, -1.71, 3.52], "O153": [0.32, -3.62, 1.63], "As97": [1.15, 4.0, -0.25], "O217": [-1.41, 0.74, 3.87], "As88": [-2.83, -1.11, -3.2], "O128": [2.74, -2.72, 2.26], "As84": [3.11, -1.22, -3.18], "As102": [-2.92, -3.68, 0.18], "Al210": [-3.09, 0.15, 3.6], "O191": [-4.15, -0.6, 2.32], "Al113": [0.5, 4.58, 2.04], "O215": [0.97, -3.35, 4.21], "As98": [3.28, -4.58, -0.32], "O201": [3.67, 4.05, 1.85], "O214": [1.69, 5.82, 2.65], "Al184": [1.58, -5.0, 4.2], "Al179": [3.35, 5.72, 1.85], "O187": [0.17, -5.57, 5.15], "O148": [4.84, -5.25, 2.57], "O172": [3.26, -5.25, 4.61], "Al213": [4.92, -4.74, 4.33], "O221": [2.13, -4.76, 6.74], "Al129": [2.58, -3.46, 7.8], "Al194": [0.52, -5.59, 7.07], "Al109": [3.46, 5.7, 6.31]}}, {"charge": "−2", "net_spin_moment_mu_B": 1, "atoms": [{"atom": "O248", "bonds_angstrom": {"Al135": 1.776, "Al200": 1.829, "Al180": 1.927}, "bond_angles_degrees": [90.3, 96.0, 114.6], "iao_charge": -0.91}, {"atom": "As99", "bonds_angstrom": {"As104": 2.431, "Ga92": 2.567, "In91": 2.634}, "bond_angles_degrees": [94.8, 105.8, 107.0], "iao_charge": -0.16, "iao_charge_in_the_clean_stack": 0.06}, {"atom": "As104", "bonds_angstrom": {"As99": 2.431, "Ga96": 2.62, "In89": 2.677}, "bond_angles_degrees": [102.7, 117.1, 122.4], "iao_charge": 0.01, "iao_charge_in_the_clean_stack": -0.13}, {"atom": "O128", "bonds_angstrom": {"Al135": 1.8, "Al179": 1.851, "Al180": 1.873}, "bond_angles_degrees": [97.1, 112.7, 142.5], "iao_charge": -0.9, "iao_charge_in_the_clean_stack": -0.89}, {"atom": "Al200", "bonds_angstrom": {"O170": 1.807, "O248": 1.829, "O215": 1.834, "O229": 1.889, "O153": 1.968}, "iao_charge": 1.3, "iao_charge_in_the_clean_stack": 1.34}, {"atom": "Al135", "bonds_angstrom": {"O248": 1.776, "O128": 1.8, "O153": 1.824, "As98": 2.359}, "bond_angles_degrees": [81.6, 92.3, 97.1, 112.0, 119.4, 140.1], "iao_charge": 1.03, "iao_charge_in_the_clean_stack": 0.97}, {"atom": "O214", "bonds_angstrom": {"Al113": 1.781, "Al184": 1.833, "Al179": 1.914}, "bond_angles_degrees": [90.5, 120.0, 148.1], "iao_charge": -0.91, "iao_charge_in_the_clean_stack": -0.86}, {"atom": "Al155", "bonds_angstrom": {"O226": 1.725, "O174": 1.748, "O243": 1.771, "O139": 1.832}, "bond_angles_degrees": [92.1, 107.6, 108.6, 112.6, 117.4, 118.2], "iao_charge": 1.37, "iao_charge_in_the_clean_stack": 1.34}], "new_bonds_angstrom": {"Al118–O183": 2.03, "O128–Al179": 1.85, "Al135–O248": 1.78, "O137–Al138": 1.99, "O167–Al173": 2.15, "Al180–O248": 1.93, "O187–Al230": 1.95, "Al189–O198": 2.29, "Al200–O248": 1.83}, "broken_bonds_angstrom": {"O128–Al200": 3.0, "Al135–O214": 3.04, "Al155–O164": 2.84}, "largest_move_of_a_host_atom_angstrom": {"within 5 Å": 1.3, "beyond": 0.57}, "hirshfeld_spins": {"As104": 0.57}, "hyperfine_couplings_MHz": [{"atom": "As104", "isotope": "As-75", "isotropic": 184.2, "principal_values": [-18.7, -11.9, 583.1]}, {"atom": "As99", "isotope": "As-75", "isotropic": 190.8, "principal_values": [155.6, 170.7, 246.0]}, {"atom": "Ga92", "isotope": "Ga-69", "isotropic": 83.3, "principal_values": [71.8, 72.8, 105.2]}, {"atom": "As88", "isotope": "As-75", "isotropic": 16.9, "principal_values": [3.8, 4.8, 42.0]}], "localised_orbitals": [{"eV": 0.97, "spin": "down", "filling": 0.0, "share_on_the_near_atoms": 0.6, "largest_shares": {"As104": 0.45, "As99": 0.08}}], "included_correction_for_periodic_images_eV": 0.27}, {"charge": "−3", "net_spin_moment_mu_B": 0, "atoms": [{"atom": "O248", "bonds_angstrom": {"Al135": 1.776, "Al200": 1.833, "Al180": 1.92}, "bond_angles_degrees": [90.3, 97.0, 116.1], "iao_charge": -0.91}, {"atom": "As99", "bonds_angstrom": {"As104": 2.525, "Ga92": 2.532, "In91": 2.603}, "bond_angles_degrees": [96.1, 103.1, 112.8], "iao_charge": -0.19, "iao_charge_in_the_clean_stack": 0.06}, {"atom": "O128", "bonds_angstrom": {"Al135": 1.829, "Al179": 1.894, "Al180": 1.899, "Al184": 2.193}, "bond_angles_degrees": [78.2, 96.0, 107.5, 107.8, 124.8, 140.2], "iao_charge": -0.89, "iao_charge_in_the_clean_stack": -0.89}, {"atom": "Al200", "bonds_angstrom": {"O170": 1.804, "O248": 1.833, "O215": 1.855, "O229": 1.895, "O153": 1.963}, "iao_charge": 1.28, "iao_charge_in_the_clean_stack": 1.34}, {"atom": "Al135", "bonds_angstrom": {"O248": 1.776, "O153": 1.817, "O128": 1.829, "As98": 2.351}, "bond_angles_degrees": [81.0, 92.8, 98.6, 110.5, 119.7, 139.6], "iao_charge": 1.02, "iao_charge_in_the_clean_stack": 0.97}, {"atom": "O214", "bonds_angstrom": {"Al113": 1.784, "Al184": 1.821, "Al179": 1.901}, "bond_angles_degrees": [88.1, 122.3, 148.0], "iao_charge": -0.91, "iao_charge_in_the_clean_stack": -0.86}, {"atom": "Al155", "bonds_angstrom": {"O226": 1.73, "O174": 1.75, "O243": 1.776, "O139": 1.828}, "bond_angles_degrees": [92.3, 106.9, 109.5, 112.2, 116.3, 119.6], "iao_charge": 1.37, "iao_charge_in_the_clean_stack": 1.34}, {"atom": "O164", "bonds_angstrom": {"Al235": 1.679, "Al192": 1.696}, "bond_angles_degrees": [126.5], "iao_charge": -0.95, "iao_charge_in_the_clean_stack": -0.92}], "new_bonds_angstrom": {"Al118–O183": 2.03, "O128–Al179": 1.89, "O128–Al184": 2.19, "Al135–O248": 1.78, "O137–Al138": 2.01, "O167–Al173": 2.19, "Al180–O248": 1.92, "O187–Al230": 1.97, "Al189–O198": 2.21, "Al200–O248": 1.83}, "broken_bonds_angstrom": {"O128–Al200": 3.01, "Al135–O214": 2.91, "Al155–O164": 2.9, "Al184–O221": 2.45}, "largest_move_of_a_host_atom_angstrom": {"within 5 Å": 1.23, "beyond": 0.62}, "included_correction_for_periodic_images_eV": 0.48}], "higher_forms_with_the_passivant": {"charge +1": {"HSE06": [{"eV_higher": 0.04, "net_spin_moment_mu_B": 0, "new_bonds_angstrom": {"In91–O248": 2.1, "As99–O248": 1.71}, "broken_bonds_angstrom": {"In91–As99": 3.44, "Ga92–As99": 3.2}}], "r²SCAN": [{"eV_higher": 0.04, "net_spin_moment_mu_B": 0, "new_bonds_angstrom": {"In91–O248": 2.11, "As99–O248": 1.72}, "broken_bonds_angstrom": {"In91–As99": 3.44, "Ga92–As99": 3.23}}]}, "charge 0": {"r²SCAN": [{"eV_higher": 0.34, "net_spin_moment_mu_B": 1, "new_bonds_angstrom": {"In91–O248": 2.1, "As99–O248": 1.74}, "broken_bonds_angstrom": {"In91–As99": 3.35}}]}, "charge −1": {"r²SCAN": [{"eV_higher": 0.14, "net_spin_moment_mu_B": 0, "new_bonds_angstrom": {"As99–O248": 1.86, "Al135–O248": 1.84, "Al200–O248": 2.13, "O206–Al234": 2.22}, "broken_bonds_angstrom": {"Al135–O214": 3.42, "Al184–O221": 2.31}}, {"eV_higher": 0.23, "net_spin_moment_mu_B": 0, "new_bonds_angstrom": {"As99–O248": 1.74, "Al200–O248": 1.76}, "broken_bonds_angstrom": {"Al200–O215": 2.43}}, {"eV_higher": 1.13, "net_spin_moment_mu_B": 0, "new_bonds_angstrom": {"Ga92–O248": 1.85, "As99–O248": 1.76}, "broken_bonds_angstrom": {"Ga92–As99": 3.4}}, {"eV_higher": 1.6, "net_spin_moment_mu_B": 0, "new_bonds_angstrom": {"In91–O248": 2.08, "As99–O248": 1.77}, "broken_bonds_angstrom": {"In91–As99": 3.35}}]}, "charge −2": {"HSE06": [{"eV_higher": 0.06, "net_spin_moment_mu_B": 1, "new_bonds_angstrom": {"As98–Al179": 2.6, "As99–O248": 1.88, "Al135–O248": 1.78, "Al200–O248": 1.98, "O206–Al234": 2.17, "O219–Al236": 2.13}, "broken_bonds_angstrom": {"As99–As104": 3.29, "Al135–O214": 3.22, "O172–Al179": 2.88, "Al184–O221": 2.64}}]}}, "run_times": ["r²SCAN relaxation in our DFT code, 6 runs (246 to 247 atoms): 70 to 496 s each on 16 vCPUs (AMD EPYC).", "search of the defect's forms with the learned potential PET-MAD, 3 runs (246 to 247 atoms): 125 to 459 s each on 16 vCPUs (AMD EPYC).", "r²SCAN single point with a search for lower states in our DFT code (247 atoms): 108 s on 32 vCPUs (AMD EPYC).", "r²SCAN rough single points on the proposed forms in our DFT code, 5 runs (246 to 247 atoms): 52 to 261 s each on 16 vCPUs (AMD EPYC, AMD EPYC 9755, Intel Xeon).", "r²SCAN single point with a search for lower states in our DFT code, 6 runs (246 to 247 atoms): 15 to 37 s each on one H100.", "r²SCAN single point with a search for lower states in our DFT code, 2 runs (246 atoms): 21 s each on one H200.", "HSE06 relaxation in our DFT code (247 atoms): 280 s on 32 vCPUs (AMD EPYC).", "HSE06 single point with a search for lower states in our DFT code, 4 runs (246 to 247 atoms): 54 to 70 s each on one H200.", "HSE06 relaxation in our DFT code, 3 runs (246 atoms): 25 to 45 s each on one H200.", "r²SCAN relaxation in our DFT code, 23 runs (247 atoms): 15 to 50 s each on one H100.", "relaxations with a learned potential, and not DFT, 8 runs (247 atoms): 4 to 10 s each on one shared H100.", "HSE06 relaxation in our DFT code, 7 runs (247 atoms): 22 to 50 s each on one H100.", "HSE06 single point with a search for lower states in our DFT code, 5 runs (247 atoms): 55 to 79 s each on one H100.", "HISS single point with a search for lower states in our DFT code, 3 runs (246 to 247 atoms): 81 to 253 s each on one H200.", "HISS single point with a search for lower states in our DFT code, 6 runs (246 to 247 atoms): 69 to 85 s each on one H100.", "TASK single point with a search for lower states in our DFT code, 4 runs (246 to 247 atoms): 102 to 271 s each on 32 vCPUs (AMD EPYC).", "TASK single point with a search for lower states in our DFT code, 5 runs (247 atoms): 15 to 22 s each on one H100."]}